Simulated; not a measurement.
{"formula": "Mg6Pd5Pt", "space_group": "Cmmm", "property": "optical response and colour of a metal", "method": {"name": "r²SCAN", "program": "dft", "known_error": "In our tests on 21 metals, its reflectance near 633 nm missed the measured one by 4 percentage points in the median, but by 19 to 28 in copper, TiN and AuAl₂, and in an earlier test by 38 in VN."}, "notes": ["The spectrum is that of independent particles, without local fields or spin–orbit coupling. The free electrons' damping isn't calculated, but taken as 0.1 eV. The transitions between bands are smeared by 0.1 eV, and their lifetimes, which would smooth peaks and dips, are left out.", "A reflectance is a flat surface's at normal incidence, and the colour is that of its mirror reflection in daylight. They and ε are means over polarisations. The film is free-standing and has that mean ε, and the sunlight is AM1.5G. The sphere is far smaller than the wavelength, and a value for a range is a mean over photon energy.", "The lowest plasmon is taken as the first energy at which ε₁ rises through zero with an ε₂ under 2, or under 5 if that zero is sharp. The strongest peak of energy loss can lie far higher. Over 8 eV ε₁ often grazes zero, so the plasmon can be many eV wide, and another zero could have counted. Its energy hasn't been tested against measurement."], "values": {"unscreened_plasma_energy_of_free_electrons_eV": 6.48, "least_unscreened_plasma_energy_over_polarisations_eV": 5.21, "polarisation_of_plasmon_and_onset": "along a", "lowest_plasmon_eV": 14.96, "interband_onset_eV": null, "reflectance_percent": {"450 nm": 53, "550 nm": 64, "633 nm": 69, "650 nm": 70}, "permittivity_at_633_nm": {"ε1": -9.8, "ε2": 9.9}, "interband_ε2": {"0.5 eV": 63, "0.75 eV": 26, "1 eV": 15, "1.25 eV": 10, "1.5 eV": 9.0, "2 eV": 9.4, "3 eV": 7.3, "5 eV": 4.1}, "plasmonic_quality_−ε1/ε2_at_633_nm": 0.99, "colour_CIELAB": {"L*": 84, "a*": 0, "b*": 9, "C*": 9}, "sunlight_absorbed_by_an_opaque_piece_percent": 25, "daylight_through_a_10_nm_film_percent": 39, "width_of_hyperbolic_range_eV": 0.0, "absorption_of_a_small_sphere_in_water_um2_per_um3": {"400 to 700 nm": 28, "700 to 1350 nm": 3.3}, "mean_interband_ε2_from_800_to_2500_nm": 20}, "structure": {"cell": {"a": 4.529, "b": 13.593, "c": 6.098}, "sites": [["Mg", "4k", 0, 0, 0.2517], ["Mg", "8n", 0, 0.3344, 0.2512], ["Pd", "2b", 0.5, 0, 0], ["Pd", "4i", 0, 0.1681, 0], ["Pd", "4j", 0, 0.168, 0.5], ["Pt", "2c", 0.5, 0, 0.5]], "relaxed_in": "r²SCAN", "starting_structure": "a calculated one from the Alexandria database"}, "ground_state": {"method": "r²SCAN", "program": "dft", "energy_above_hull_meV_per_atom": 0, "magnetic_order": "none"}, "notes_on_the_results": {"notes": ["The free electrons' plasma energy is 6.48 eV (7.1 along a, 6.9 along b and 5.2 along c). The plasmon is given for light polarised along a, where the crystal conducts best. That polarisation's ε₁ first rises through zero at 6.89 eV, but with an ε₂ of 2.2 that is too damped to count as a plasmon. With such a loss a zero counts only if its width is under a fifth of its energy, and this one's width is 4.01 eV. The lowest zero that is sharp, or has little loss, is the plasmon at 14.96 eV.", "For light polarised along a, the ε₂ of the transitions between bands is already over 1 at 0.3 eV, the lowest energy that is looked at, so no onset is given. A clear window, in which it stays under 1 just above the plasmon, is looked for only where the plasmon lies under 5 eV.", "At 633 nm, depending on the polarisation, it reflects 72% along a, 72% along b and 63% along c, a contrast of 9 points.", "The absorption of a small sphere of it in water has no strong, clear peak between 0.5 and 5 eV, but rises to 113 μm² per μm³ by 5 eV. The sphere's plasmon needs ε₁ near −3.5 and a small ε₂."]}, "run_times": {"this_property": ["r²SCAN single point with independent-particle optics (12 atoms, 320 k-points, 80-point k-mesh for the optics, 174 bands, k·p interpolation between the k-points): 3.0 min on 4 vCPUs (AMD EPYC)."]}}